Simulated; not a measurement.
{"formula": "Ba2CaAl2As4", "space_group": "C2/m", "property": "point defect", "of": {"defect": "Si on Al's site"}, "method": {"name": "r²SCAN+rVV10 supercell at one k-point, searched from several starting structures in PBEsol, corrected for its size, and set against HSE06's band edges", "program": "VASP 6.6.1, with our DFT code for the band edges and the permittivity, and pydefect 0.10.1 for the correction"}, "notes": ["Charges from +1 to −1 were calculated, in a supercell of 54 atoms whose images lie 11.0 Å apart. There, at one mean-value k-point, away from Γ, VASP relaxed twelve defect structures with PBEsol, and then, with r²SCAN+rVV10, the best at each charge that the defect held. A relaxation stops, often at its first step in the second functional, once it is predicted to gain under 4 meV more in the first or 8 meV in the second, and that gain is counted. One that runs out of steps may have up to 50 meV left. The size correction (after Kumagai and Oba) uses a static permittivity of 15.1 to 17.9 by axis.", "Only the nearest neighbours are listed, so longer bonds may be left out."], "caution": "The crystal's structure or ground state is in some doubt; see the notes after the results.", "structure": {"cell": {"a": 15.914, "b": 4.129, "c": 7.767, "beta": 109.65}, "sites": [["Ba", "4i", 0.1235, 0, 0.5445], ["Ca", "2a", 0, 0, 0], ["Al", "4i", 0.3296, 0, 0.0231], ["As", "4i", 0.2106, 0, 0.181], ["As", "4i", 0.475, 0, 0.2502]], "relaxed_in": "r²SCAN+rVV10", "starting_structure": "a calculated one from the Alexandria database"}, "values": {"host_band_gap_eV": 0.84, "stable_charges": [1, 0], "transition_levels": [{"charges": "+1/0", "above_valence_band_eV": 0.82, "below_conduction_band_eV": 0.02, "kind": "shallow donor"}], "formation_energy_with_fermi_level_at_valence_band_top_eV": {"+1": 0.34, "0": 1.16, "-1": 2.56}, "formation_energy_with_fermi_level_in_mid_gap_eV": 0.76, "growth_for_these_energies": {"favours_the_defect": "most", "chemical_potentials_from_elements_at_0_K_eV": {"Si": -0.33, "Al": -1.04}, "in_equilibrium_with": ["solid Ca₃Al₂As₄ (structure by analogy)", "solid Ca₃Si₂As₄ from the Materials Project"]}}, "ground_state": {"method": "r²SCAN+rVV10", "program": "our DFT code", "energy_above_hull_meV_per_atom": 5, "magnetic_order": "none"}, "notes_on_the_results": {"notes": ["Aligned by the mean electrostatic potential, HSE06's valence-band top lies 0.21 eV below r²SCAN+rVV10's, and its conduction-band bottom 0.09 eV above r²SCAN+rVV10's, whose gap is 0.53 eV with the supercell's settings. Unless it is said below, a deep level stays put while those edges move, so its depth changes by that edge's shift.", "The level (+1/0) is shallow: no deeper state of its electron was found by a search that began in PBEsol, and a hydrogen-like model with a calculated band mass of 0.31 free-electron masses binds it by roughly 0.015 eV. No negative state was found to be stable in the gap (though the crossing (+1/−1) lies only 0.27 eV inside the conduction band).", "At a charge of +1, it has 4 As at 2.29 to 2.47 Å, where Al had 4 As at 2.39 to 2.58 Å.", "At a charge of −1 it or the atoms near it can rearrange, but the best such structure that was found misses being stable by 0.56 eV where it comes nearest: it has 3 As at 2.34 to 2.58 Å, where Al had 4 As at 2.39 to 2.58 Å (of which 1 As is now 3.08 Å away), and lies 0.4 Å off the site.", "These energies put the crystal 5 meV per atom above its competing phases of other formulas, which is within the functional's error, so it is taken as level with them, which narrows the chemical potentials' range or fixes them.", "The remaining notes are on the crystal's structure and ground state.", "At its size, the gap in r²SCAN+rVV10 is typically 20 to 40% too narrow, by our tests, and can be under half the real one."], "on_the_method": {"known_error": "Twenty donors' levels were 0.15 eV from measured ones on average, but the seven deeper than 0.1 eV were 0.4 off and the worst 1.4; formation energies were 0.5 eV off for Schottky and Frenkel pairs, nearly all in halides, and a like calculation of neutral oxygen vacancies was 0.8 eV off."}}, "run_times": {"this_property": ["Our DFT code, r²SCAN single point, 2 runs (9 atoms): 9 s (48 k-points) and 16 s (160 k-points) on 4 vCPUs (AMD EPYC).", "Our DFT code, r²SCAN single point with band energies (9 atoms, 96 k-points, bands at 178 k-points): 15 s on 16 vCPUs (AMD EPYC).", "Our DFT code, r²SCAN single point with band energies, 2 runs (9 atoms, 96 k-points): 19 s (bands at 32 k-points) and 19 s (bands at 26 k-points) on 4 vCPUs (AMD EPYC).", "Our DFT code, HSE06 single point with band energies (9 atoms, 80 k-points, bands at 2 k-points): 2.4 min on 16 vCPUs (AMD EPYC).", "Our DFT code, r²SCAN single point with band energies (9 atoms, 80 k-points, bands at 4 k-points): 10 s on 4 vCPUs (AMD EPYC).", "Our DFT code, r²SCAN DFPT Γ-point phonons, permittivity and Born charges with their ground state (9 atoms, 160 k-points, further k-points of its own for the field's response): 95 s on 16 vCPUs (AMD EPYC).", "pydefect, finite-size charge corrections, 16 runs: 2 to 4 s each on 4 vCPUs (Intel Xeon), summing to 34 s.", "Its runs, timed or not, include those on the perfect crystal, and any on an element, but not those behind its hull of competing phases."]}}